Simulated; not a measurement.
{"formula": "CaTe2O5", "space_group": "P2_1/c", "property": "point defect", "of": {"defect": "Te on Ca's site"}, "method": {"name": "r²SCAN supercell at one k-point, searched from several starting structures in PBEsol, corrected for its size, and set against HSE06's band edges", "program": "VASP 6.6.1, with our DFT code for the band edges and the permittivity, and pydefect 0.10.1 for the correction"}, "notes": ["Charges from +4 to −4 were calculated, in a supercell of 64 atoms whose images lie 11.1 Å apart. There, at one mean-value k-point, away from Γ, VASP relaxed 38 defect structures with PBEsol, and then, with r²SCAN, the best at each charge that the defect held. A relaxation stops, often at its first step in the second functional, once it is predicted to gain under 4 meV more in the first or 8 meV in the second, and that gain is counted. One that runs out of steps may have up to 50 meV left. The size correction (after Kumagai and Oba) uses a static permittivity of 8.5 to 19.4 by axis.", "The remaining notes are on the crystal's structure and ground state.", "The gap in r²SCAN is typically 20 to 30% too narrow, by our tests."], "caution": "Some of these results are doubtful; see the notes after them.", "values": {"host_band_gap_eV": 4.72, "stable_charges": [4, 2, 0, -1, -2], "further_charges_may_be_stable": true, "transition_levels": [{"charges": "+4/+2", "above_valence_band_eV": 0.98, "below_conduction_band_eV": 3.74}, {"charges": "+2/0", "above_valence_band_eV": 2.76, "below_conduction_band_eV": 1.96}, {"charges": "0/-1", "above_valence_band_eV": 3.36, "below_conduction_band_eV": 1.36}, {"charges": "-1/-2", "above_valence_band_eV": 3.52, "below_conduction_band_eV": 1.19}], "formation_energy_with_fermi_level_at_valence_band_top_eV": {"+4": -5.42, "+3": -4.12, "+2": -3.47, "+1": -0.53, "0": 2.05, "-1": 5.41, "-2": 8.93}, "formation_energy_with_fermi_level_in_mid_gap_eV": 1.25, "growth_for_these_energies": {"favours_the_defect": "most", "chemical_potentials_from_elements_at_0_K_eV": {"Te": 0.0, "Ca": -6.13}, "in_equilibrium_with": ["elemental Te", "solid TeO₂ from the Materials Project"]}, "opposite_growth": {"chemical_potentials_from_elements_at_0_K_eV": {"Te": -1.15, "Ca": -6.26}, "in_equilibrium_with": ["O₂ gas at 1000 K and 1 bar", "solid Ca₄Te₅O₁₄ from the Materials Project"], "adds_to_formation_energy_eV": 1.02}, "unpaired_electrons": {"+4": 0, "+2": 0, "0": 0, "-1": 1, "-2": 0}, "capture_of_a_carrier": {"charge_before": 0, "captures": "hole", "zero_phonon_line_eV": 2.57, "relaxation_energy_eV": 1.09, "mean_phonon_energy_meV": 43, "huang_rhys_factor": null, "classical_barrier_to_nonradiative_capture_eV": 0.5, "emission_peak_if_radiative_eV": 1.48, "emission_width_at_300_K_eV": 0.62}}, "structure": {"cell": {"a": 9.469, "b": 5.735, "c": 11.093, "beta": 114.76}, "sites": [["Ca", "4e", 0.0221, 0.2012, 0.1396], ["Te", "4e", 0.2612, 0.6809, 0.2215], ["Te", "4e", 0.3492, 0.143, 0.4901], ["O", "4e", 0.1171, 0.6428, 0.5866], ["O", "4e", 0.1391, 0.511, 0.2855], ["O", "4e", 0.2043, 0.522, 0.8453], ["O", "4e", 0.2253, 0.0883, 0.5977], ["O", "4e", 0.4779, 0.6066, 0.0909]], "relaxed_in": "r²SCAN", "starting_structure": "a measured one from the Crystallography Open Database"}, "ground_state": {"method": "r²SCAN", "program": "our DFT code", "energy_above_hull_meV_per_atom": 0, "magnetic_order": "none"}, "notes_on_the_results": {"notes": ["Aligned by the mean electrostatic potential, HSE06's valence-band top lies 0.56 eV below r²SCAN's, and its conduction-band bottom 0.28 eV above r²SCAN's, whose gap is 3.87 eV with the supercell's settings. These values leave out spin–orbit coupling, which hardly changes the ground state's gap. Unless it is said below, a deep level stays put while those edges move, so its depth changes by that edge's shift.", "The level (+4/+2) takes more than one electron at once (negative U), and there the charge +3 lies 0.33 eV higher. The level (+2/0) takes more than one electron at once (negative U), and there the charge +1 lies 0.18 eV higher.", "At a charge of +4, it has 6 O at 1.88 to 2.05 Å, where Ca had 7 O at 2.30 to 2.73 Å (of which 1 O is now 3.22 Å away), and lies 0.4 Å off the site, and 3 O atoms have moved 0.8 to 1.0 Å towards the defect's site. At a charge of +2, it has 6 O at 2.06 to 2.38 Å, where Ca had 7 O at 2.30 to 2.73 Å (of which 1 O is now 2.95 Å away). At a charge of 0, it has 4 O at 2.15 to 2.29 Å, where Ca had 7 O at 2.30 to 2.73 Å (of which 3 O are now 2.95 to 3.15 Å away), and lies 0.6 Å off the site, and one O atom has moved 1.0 Å away from the defect's site. At a charge of −1, with one unpaired electron and 64% of the atoms' spin on one Te, it has 2 O at 2.16 Å, where Ca had 7 O at 2.30 to 2.73 Å (of which 5 O are now 2.65 to 3.26 Å away), and lies 0.6 Å off the site, and one O atom has moved 1.1 Å away from the defect's site. At a charge of −2, it has 2 O at 2.00 to 2.52 Å, where Ca had 7 O at 2.30 to 2.73 Å (of which 5 O are now 2.61 to 3.29 Å away), and lies 0.8 Å off the site, and 2 O atoms have moved 1.1 to 1.3 Å off their sites.", "At a charge of 0 the defect can capture a hole from the valence-band top, which frees 2.57 eV. The atoms then move, by 7.0 amu^½ Å in mass-weighted distance, and give 1.09 eV to phonons, so the emission peaks at 1.48 eV. Of that relaxation, 0.35 eV is the correction for the cell's size, mostly for the ions' polarisation beyond it. The motion and its forces are only those within the cell. By the forces that set off that motion, the phonons' mean energy is 43 meV, and so the Huang–Rhys factor is 26. That makes the band 0.51 eV wide at half its height in the cold, and 0.62 eV at 300 K. The two states' parabolas cross 0.50 eV up, which is the classical barrier to capture without light. Any error in HSE06's gap passes into these energies. This capture is at the level (+1/0), 2.57 eV above the valence-band top and 2.14 eV below the conduction-band bottom. That isn't among the levels above, since the state at a charge of +1 misses being stable by 0.18 eV where it comes nearest. In that state, with one unpaired electron and 62% of the atoms' spin on one Te, it has 6 O at 2.18 to 2.88 Å, where Ca had 7 O at 2.30 to 2.73 Å (of which 1 O is now 3.04 Å away). Stiff modes rule the phonons' mean energy, and far softer ones the atoms' motion, so that Huang–Rhys factor can't be trusted. The hole is taken from its band's edge, though by this method it first traps itself in this crystal, by 0.78 eV, which would lower the zero-phonon line by as much. In our tests in GaN, this method's emission peaks were 0.15 to 0.9 eV too low.", "At a charge of −4 at least one starting structure didn't settle, or rearranged the whole cell, and is left out.", "At a charge of −4, but for the move of the conduction-band bottom to HSE06's, electrons are bound hardly more deeply than in the perfect crystal, if at all, and may lie on the host. So that charge isn't counted. Whether a charge more negative than −2 is stable isn't known, since that turns on an energy that this method can't give.", "These numbers aren't settled, and are only for information. With the Fermi level at the valence-band top, the formation energy came out at 13.56 eV at a charge of −3 and 17.63 eV at −4. Counted from the valence-band top, the runs put the level (−2/−4) at 4.35 eV.", "O₂ is taken as no richer than at 1000 K and 1 bar, and all else is at 0 K. With the Fermi level less than 1.74 eV above the valence-band top, or less than 0.25 eV below the conduction-band bottom, its energy is below zero, so it would form until it had pushed the Fermi level back.", "The size correction reaches 2.3 eV, so the energy at a charge of +4 is less sure. The charge −1 is stable by only 0.08 eV, which is within this method's error, so it may not be stable at all. Only the nearest neighbours are listed, so longer bonds may be left out. HSE06 often makes so wide a gap too narrow, by a few tenths of an eV or, in the widest, by over 2 eV, so levels may lie further from one edge or both than is given, and one just inside the true gap may be missed. The edges' error also passes into the formation energies of charged states, and of those with a shallow or localised carrier."], "on_the_method": {"known_error": "This sort of defect wasn't checked systematically, but donors' levels deeper than 0.1 eV were 0.4 eV from measured ones on average, and anion vacancies' 0.6 eV; formation energies were 0.5 eV off for Schottky and Frenkel pairs, nearly all in halides, and a like calculation of neutral oxygen vacancies was 0.8 eV off."}}, "run_times": {"this_property": ["Our DFT code, r²SCAN single point (32 atoms, 16 k-points): 23 s on 4 vCPUs (Intel Xeon 6975P-C).", "Our DFT code, HSE06 single point with band energies (32 atoms, 12 k-points, bands at 1 k-point): 3.1 min on 16 vCPUs (AMD EPYC).", "Our DFT code, r²SCAN single point with band energies (32 atoms, 45 k-points, bands at 4 k-points): 37 s on 16 vCPUs (Intel Xeon).", "Our DFT code, r²SCAN DFPT Γ-point phonons, permittivity and Born charges with their ground state (32 atoms, 16 k-points, further k-points of its own for the field's response): 2.4 min on 16 vCPUs (Intel Xeon).", "pydefect, finite-size charge corrections, 43 runs: 2 to 3 s each on 4 vCPUs, summing to 1.8 min.", "Its runs, timed or not, include those on the perfect crystal, and any on an element, but not those behind its hull of competing phases."]}}